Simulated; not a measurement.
{"formula": "AgPtO2", "space_group": "P2/m", "property": "point defect", "of": {"defect": "interstitial H"}, "method": {"name": "r²SCAN supercell at one k-point, searched from several starting structures in PBEsol, corrected for its size, and set against HSE06's band edges", "program": "VASP 6.6.1, with our DFT code for the band edges and the permittivity, and pydefect 0.10.1 for the correction", "known_error": "Hydrogen's levels were 0.07 eV from measured ones on average in eight semiconductors; formation energies were 0.5 eV off for Schottky and Frenkel pairs, nearly all in halides, and a like calculation of neutral oxygen vacancies was 0.8 eV off."}, "notes": ["Charges from +1 to −1 were calculated, in a supercell of 72 atoms whose images lie 10.8 Å apart. There, at one mean-value k-point, away from Γ, VASP relaxed 13 defect structures with PBEsol, and then, with r²SCAN, the best at each charge that the defect held. A relaxation stops, often at its first step in the second functional, once it is predicted to gain under 4 meV more in the first or 8 meV in the second, and that gain is counted. One that runs out of steps may have up to 50 meV left. The size correction (after Kumagai and Oba) uses a static permittivity of 12.5 to 16.0 by axis.", "Steam and hydrogen's other gaseous compounds are counted only as solids at 0 K, so in a crystal that hydrogen reduces easily the true formation energy is higher.", "The remaining notes are on the crystal's structure and ground state.", "r²SCAN puts Cu's and Ag's filled d levels too high, so such a compound's gap is typically 0.8 to 1.5 eV too narrow, and can close."], "caution": "Some of these results are doubtful; see the notes after them.", "structure": {"cell": {"a": 6.244, "b": 3.091, "c": 6.358, "beta": 117.71}, "sites": [["Ag", "1a", 0, 0, 0], ["Ag", "1c", 0, 0, 0.5], ["Pt", "1d", 0.5, 0, 0], ["Pt", "1h", 0.5, 0.5, 0.5], ["O", "2m", 0.2666, 0, 0.3667], ["O", "2n", 0.4119, 0.5, 0.769]], "relaxed_in": "r²SCAN", "starting_structure": "a calculated one from the Materials Project"}, "values": {"host_band_gap_eV": 1.66, "stable_charges": [1, -1], "further_charges_may_be_stable": true, "transition_levels": [{"charges": "+1/-1", "above_valence_band_eV": 1.55, "below_conduction_band_eV": 0.1}], "formation_energy_with_fermi_level_at_valence_band_top_eV": {"+1": 0.34, "-1": 3.45}, "formation_energy_with_fermi_level_in_mid_gap_eV": 1.17, "growth_for_these_energies": {"chemical_potentials_from_elements_at_0_K_eV": {"H": -1.14}, "in_equilibrium_with": ["the phases into which the crystal would decompose, in its place", "elemental Ag", "solid AgPt₃O₆ from Alexandria", "solid PtAg₇ from Alexandria", "solid H₂O from the Materials Project"]}}, "ground_state": {"method": "r²SCAN", "program": "our DFT code", "energy_above_hull_meV_per_atom": 23, "magnetic_order": "none"}, "notes_on_the_results": {"notes": ["Aligned by the mean electrostatic potential, HSE06's valence-band top lies 0.74 eV below r²SCAN's, and its conduction-band bottom 0.33 eV above r²SCAN's, whose gap is 0.59 eV with the supercell's settings. These values leave out spin–orbit coupling, which hardly changes the ground state's gap. Unless it is said below, a deep level stays put while those edges move, so its depth changes by that edge's shift.", "The level (+1/−1) takes more than one electron at once, but there the charge 0 lies 0.06 eV higher by a hydrogen-like estimate, so near that a negative U isn't shown.", "At a charge of +1, it has 1 O at 0.99 Å. At a charge of −1, it has 4 Ag at 1.92 to 2.29 Å.", "By these energies the crystal can't form from O₂ at 1000 K and 1 bar (−1.10 eV for O), so, of the growths that its competing phases allow, the one that needs the least of that gas is taken, whether or not it is the best. These energies put the crystal 23 meV per atom above its competing phases of other formulas, which is within the functional's error, so it is taken as level with them, which narrows the chemical potentials' range or fixes them. From H₂ gas at 1000 K and 1 bar, whatever else that would form, H⁺ costs −0.09 eV with the Fermi level at the valence-band top.", "The level (+1/−1) lies inside r²SCAN's own conduction band, and would leave the gap if it moved with that edge to HSE06's. The level (+1/−1) lies so near the conduction-band bottom that the charge −1 may not be stable. Only its likeliest places were calculated, so a lower one may have been missed. Only the nearest neighbours are listed, so longer bonds may be left out.", "The remaining notes are on the crystal's structure and ground state.", "Learned potentials relaxed some other structures of this formula and put them higher, and DFT didn't calculate them, so one may still be lower."]}, "run_times": {"this_property": ["Our DFT code, r²SCAN single point (8 atoms, 96 k-points): 9 s on 4 vCPUs (Intel Xeon Platinum 8488C).", "Our DFT code, HSE06 single point with band energies (8 atoms, 150 k-points, bands at 5 k-points): 88 s on 16 vCPUs (AMD EPYC).", "Our DFT code, r²SCAN single point with band energies (8 atoms, 192 k-points, bands at 4 k-points): 9 s on 4 vCPUs (Intel Xeon).", "Our DFT code, r²SCAN DFPT Γ-point phonons, permittivity and Born charges with their ground state (8 atoms, 200 k-points, further k-points of its own for the field's response): 5 s on one H100 GPU.", "pydefect, finite-size charge corrections, 16 runs: 2 s each on 4 vCPUs (AMD EPYC), summing to 32 s.", "Its runs, timed or not, include those on the perfect crystal, and any on an element, but not those behind its hull of competing phases."]}}